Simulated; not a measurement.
{"material": "amorphous SiO₂/largely crystalline HfO₂ with an oxide layer of 50% Mo and 50% P", "family": "dipole layers between amorphous silica and largely crystalline hafnia", "design": {"dopant": "Mo", "codopant": "P", "share": 50}, "added_cations_1e14_per_cm2": {"Mo": 3.63, "P": 3.63}, "method": "Learned potentials made this structure. NEP89 quenched the two films, and PET-MAD relaxed them, and then, with every mass set to 25 u, melted the middle of the stack at 5000 K, held it at 3200 K for 4.5 ps, cooled it to 1400 K in 9 ps and then to 100 K, and relaxed it. r²SCAN at 500 eV (PAW, Γ point, dipole correction) then relaxed it for up to 12 steps, towards 0.12 eV/Å. Atoms tagged 0 stayed where the potentials put them, and those tagged 2 moved as one body. The undoped stacks' and crystalline oxides' values were calculated beforehand in the DFT code, with the same PAW files. A threshold shift is the vacuum step of a blank, which is the same stack with a layer of HfO₂, less this stack's. In trials with P alone, no chain of bonds joined the silica to the hafnia in 3 of 16 cells. The shift of such a cell is that of two separate faces with the oxide between them, and not of a bonded gate stack.", "check_against_measurements": "This method missed its check: for six elements, differences between mean shifts were 0.32 V off, where 0.25 was allowed and predicting no change gives 0.44. That supports a large change's direction, and not its size. The other quantities are unchecked. No measured shift was compared for Mo. No measured shift was compared for P.", "limits": "There is no silicon channel, gate metal or fixed charge, and the layer was put at the interface by hand. The potentials have no explicit long-range electrostatics. PET-MAD's energies favour large dipoles more than r²SCAN's do, so it probably exaggerates differences between layers. The slab's free faces can set its gap. The melt's height is fixed by an assumed volume for each oxide, which the added thickness mostly repeats.", "note": "This is one small glass. Its step scatters from glass to glass by 0.6 to 1.2 V, depending on the layer, so only the mean of many is a prediction. A state's shares are as the DFT code divides it among the atoms, and another division would give other shares.", "zero_of_the_shifts": "The blank only adds HfO₂ to HfO₂, which should shift nothing, yet its vacuum step lies 0.26 ± 0.05 V from that of the stack with no layer, for an unknown cause. So the zero of these shifts is unsure by about that much, and those from the blank were mostly more negative than the measured ones.", "threshold_shift_of_all_cells_V": {"mean": -0.335, "standard_error": 0.084, "cells": 124, "mean_from_the_stack_with_no_layer": -0.061}, "r2SCAN": {"vacuum_step_hafnia_less_silica_eV": -0.818, "slab_gap_eV": 1.756, "highest_filled_state_shares": {"O": 0.92, "Si": 0.0, "Hf": 0.06, "Mo": 0.01, "P": 0.0}, "lowest_empty_state_shares": {"O": 0.38, "Si": 0.0, "Hf": 0.03, "Mo": 0.59, "P": 0.0}, "threshold_shift_V": -0.273, "largest_force_left_eV_per_angstrom": 0.115, "dopants": {"Mo": {"effective_coordination_number": 4.89, "oxygen_bond_angstrom": 1.863, "share_of_its_oxygens_on_Si": 0.0, "share_of_its_oxygens_on_Hf": 0.74}, "P": {"effective_coordination_number": 3.98, "oxygen_bond_angstrom": 1.536, "share_of_its_oxygens_on_Si": 0.12, "share_of_its_oxygens_on_Hf": 0.62}}, "Si_O_Si_bridges": 47, "oxygens_on_one_Si": 2, "O_O_bonds": 0}, "structure_from_the_learned_potentials": {"cell_angstrom": [10.5, 10.5, 31.0], "elements": "O O O Si O O Si Si O O O O O O Si O O Si Si O O O Si O O Si Si Si Si O O O Si Si O O O O O O O O O Si O Si O O O O O O Si Si Si O Si O Si O Si O O Si O Si Si O O O O O O O Hf Hf O O O Hf O O O Hf O Hf Hf O O O O Hf O Hf O O Hf O Hf O Hf O O Hf O Hf O O O O O O Hf O O O O Hf Hf Hf O O O O O Hf O Hf O O O Hf Hf Hf O O Hf O Hf O O O O O O O O O Mo P O O O O O O Mo O Mo P P P O O O Mo O O O O O O O O", "tags": "010101000100110001111001111100000010100001110011001100111000000011110011212111122111122221111111211112222122122221112211222111121211211221221121111111111111111111111111111111", "positions_angstrom": [[1.491, 1.993, 8.971], [2.306, 4.21, 10.494], [9.067, 2.102, 5.465], [4.909, 9.038, 11.693], [9.126, 8.83, 7.623], [2.644, 6.068, 12.337], [10.117, 4.784, 8.347], [3.852, 3.66, 6.634], [1.049, 8.034, 7.689], [5.139, 8.159, 10.367], [8.272, 7.332, 5.622], [5.706, 0.946, 8.192], [7.451, 2.164, 9.881], [0.328, 10.126, 9.175], [5.2, 6.271, 7.249], [8.322, 10.027, 5.427], [3.523, 3.583, 8.194], [0.741, 0.944, 9.971], [2.175, 4.562, 12.075], [0.595, 4.385, 12.372], [8.89, 8.935, 11.887], [2.605, 4.09, 5.722], [10.39, 8.672, 8.625], [1.8, 0.58, 11.166], [9.34, 6.271, 11.921], [8.496, 2.122, 11.129], [7.646, 9.928, 11.598], [9.757, 4.746, 11.523], [1.323, 4.971, 6.096], [8.034, 4.657, 5.819], [4.728, 7.453, 6.243], [4.507, 6.543, 8.696], [7.152, 0.854, 8.943], [3.943, 8.838, 6.539], [2.582, 7.716, 10.246], [4.949, 4.838, 6.544], [10.068, 4.712, 9.933], [9.481, 3.463, 7.643], [6.614, 1.457, 5.746], [8.233, 0.871, 7.724], [0.058, 4.29, 5.357], [7.36, 10.095, 9.977], [3.558, 1.313, 13.014], [3.914, 7.872, 9.339], [1.112, 4.947, 7.724], [1.286, 8.006, 6.077], [9.961, 1.661, 10.621], [3.73, 2.206, 10.419], [4.82, 10.1, 6.112], [6.773, 6.34, 7.51], [8.635, 3.594, 11.81], [10.069, 7.728, 9.885], [9.26, 3.594, 6.026], [5.319, 1.043, 6.602], [2.717, 3.026, 9.452], [3.647, 8.44, 12.55], [3.337, 1.02, 11.42], [9.29, 6.03, 7.707], [9.034, 8.709, 5.998], [0.013, 8.662, 5.349], [8.076, 6.075, 6.626], [2.578, 8.879, 5.688], [1.52, 6.485, 5.599], [8.101, 0.973, 6.101], [6.352, 9.296, 12.378], [2.417, 7.59, 11.866], [9.915, 7.748, 11.497], [0.878, 8.011, 12.182], [3.565, 8.89, 8.118], [4.25, 2.17, 6.206], [4.421, 10.428, 11.067], [7.958, 0.947, 12.142], [6.878, 5.475, 24.945], [2.74, 4.028, 21.848], [4.166, 5.712, 25.045], [4.264, 9.682, 21.246], [9.45, 4.417, 17.564], [3.958, 0.61, 19.632], [1.804, 0.184, 17.986], [4.282, 1.809, 25.084], [8.19, 0.36, 25.087], [7.634, 6.702, 20.493], [0.041, 5.255, 23.003], [9.265, 9.379, 21.3], [2.13, 9.678, 15.589], [6.947, 7.402, 24.258], [1.384, 3.668, 23.476], [5.244, 7.425, 25.478], [10.464, 3.592, 25.064], [8.081, 4.422, 15.015], [4.827, 7.681, 20.73], [10.431, 3.555, 19.056], [0.5, 10.345, 21.738], [7.018, 2.866, 15.373], [8.171, 1.428, 22.487], [0.153, 5.491, 19.926], [9.54, 9.182, 24.88], [6.086, 3.953, 16.701], [9.79, 5.156, 15.866], [7.912, 9.435, 19.816], [7.523, 2.585, 20.753], [8.006, 8.16, 25.651], [8.293, 6.285, 23.114], [9.156, 5.212, 24.638], [5.673, 2.058, 23.651], [3.724, 2.664, 20.526], [2.696, 2.218, 24.003], [4.876, 5.499, 23.23], [4.588, 2.667, 18.572], [2.312, 5.124, 24.482], [2.961, 0.101, 25.244], [8.465, 9.115, 23.17], [6.368, 3.98, 23.496], [9.53, 7.213, 16.011], [3.238, 9.38, 22.952], [5.459, 2.87, 21.333], [10.239, 6.872, 25.124], [4.155, 9.038, 24.714], [3.867, 5.85, 21.413], [6.552, 7.794, 19.351], [4.613, 3.759, 25.559], [5.474, 0.119, 25.204], [8.001, 3.399, 24.543], [2.258, 9.097, 20.074], [2.161, 6.788, 21.735], [9.045, 5.612, 21.319], [10.233, 10.367, 19.53], [9.367, 1.904, 24.421], [4.002, 0.672, 16.809], [0.188, 0.454, 25.032], [7.399, 4.321, 21.918], [1.082, 7.251, 19.783], [6.81, 0.219, 23.579], [8.244, 0.405, 18.343], [0.328, 1.851, 16.872], [2.859, 7.452, 24.94], [1.669, 0.322, 23.511], [9.064, 9.553, 16.996], [1.276, 6.929, 23.733], [5.78, 8.873, 23.311], [0.329, 2.01, 23.022], [10.111, 7.646, 21.261], [0.818, 8.898, 23.847], [2.699, 0.9, 21.595], [6.645, 1.218, 19.434], [2.927, 2.285, 15.221], [4.151, 4.721, 19.838], [6.736, 1.255, 16.946], [2.037, 0.676, 16.306], [9.204, 8.038, 17.264], [2.354, 6.454, 18.471], [1.768, 4.029, 18.258], [8.956, 2.05, 19.043], [5.613, 6.31, 18.318], [3.12, 3.71, 13.124], [10.325, 7.849, 18.318], [1.432, 0.284, 20.066], [5.649, 9.567, 18.395], [5.22, 0.809, 18.12], [3.73, 2.537, 13.973], [2.302, 5.238, 17.474], [10.299, 2.067, 15.406], [6.773, 4.042, 19.264], [5.853, 0.133, 21.696], [8.789, 1.774, 15.313], [5.421, 4.54, 18.258], [3.727, 4.92, 17.052], [7.856, 7.541, 17.791], [9.349, 3.642, 20.792], [1.346, 5.562, 16.323], [0.673, 1.016, 14.698], [0.102, 3.487, 14.952], [5.228, 2.746, 14.22], [1.4, 2.087, 19.802]]}, "structure_after_r2SCAN": {"cell_angstrom": [10.5, 10.5, 31.0], "elements": "O O O Si O O Si Si O O O O O O Si O O Si Si O O O Si O O Si Si Si Si O O O Si Si O O O O O O O O O Si O Si O O O O O O Si Si Si O Si O Si O Si O O Si O Si Si O O O O O O O Hf Hf O O O Hf O O O Hf O Hf Hf O O O O Hf O Hf O O Hf O Hf O Hf O O Hf O Hf O O O O O O Hf O O O O Hf Hf Hf O O O O O Hf O Hf O O O Hf Hf Hf O O Hf O Hf O O O O O O O O O Mo P O O O O O O Mo O Mo P P P O O O Mo O O O O O O O O", "tags": "010101000100110001111001111100000010100001110011001100111000000011110011212111122111122221111111211112222122122221112211222111121211211221221121111111111111111111111111111111", "positions_angstrom": [[1.491, 1.993, 8.971], [2.216, 4.334, 10.348], [9.067, 2.102, 5.465], [4.874, 9.11, 11.713], [9.126, 8.83, 7.623], [2.539, 6.148, 12.265], [10.117, 4.784, 8.347], [3.852, 3.66, 6.634], [1.049, 8.034, 7.689], [5.076, 8.265, 10.359], [8.272, 7.332, 5.622], [5.706, 0.946, 8.192], [7.448, 2.171, 9.863], [0.289, 10.143, 9.146], [5.2, 6.271, 7.249], [8.322, 10.027, 5.427], [3.523, 3.583, 8.194], [0.714, 0.949, 9.954], [2.066, 4.666, 11.926], [0.531, 4.382, 12.298], [8.854, 8.955, 11.874], [2.605, 4.09, 5.722], [10.39, 8.672, 8.625], [1.777, 0.513, 11.113], [9.3, 6.305, 11.932], [8.475, 2.131, 11.128], [7.609, 9.944, 11.602], [9.675, 4.772, 11.514], [1.323, 4.971, 6.096], [8.034, 4.657, 5.819], [4.728, 7.453, 6.243], [4.507, 6.543, 8.696], [7.152, 0.854, 8.943], [3.943, 8.838, 6.539], [2.542, 7.762, 10.214], [4.949, 4.838, 6.544], [9.988, 4.742, 9.924], [9.481, 3.463, 7.643], [6.614, 1.457, 5.746], [8.233, 0.871, 7.724], [0.058, 4.29, 5.357], [7.334, 10.096, 9.976], [3.26, 1.375, 13.073], [3.893, 7.875, 9.333], [1.112, 4.947, 7.724], [1.286, 8.006, 6.077], [9.951, 1.684, 10.62], [3.622, 2.285, 10.494], [4.82, 10.1, 6.112], [6.773, 6.34, 7.51], [8.569, 3.612, 11.796], [10.054, 7.732, 9.881], [9.26, 3.594, 6.026], [5.319, 1.043, 6.602], [2.673, 3.066, 9.439], [3.583, 8.512, 12.524], [3.254, 1.068, 11.468], [9.29, 6.03, 7.707], [9.034, 8.709, 5.998], [0.013, 8.662, 5.349], [8.076, 6.075, 6.626], [2.578, 8.879, 5.688], [1.52, 6.485, 5.599], [8.101, 0.973, 6.101], [6.332, 9.287, 12.382], [2.354, 7.677, 11.832], [9.875, 7.777, 11.487], [0.825, 8.099, 12.164], [3.565, 8.89, 8.118], [4.25, 2.17, 6.206], [4.457, 10.572, 11.209], [7.931, 0.957, 12.127], [5.841, 6.19, 24.889], [1.726, 4.738, 21.767], [3.129, 6.427, 24.989], [3.248, 10.362, 21.211], [8.515, 5.107, 17.479], [2.992, 1.298, 19.619], [0.814, 0.764, 17.981], [3.245, 2.524, 25.029], [7.153, 1.075, 25.031], [6.65, 7.366, 20.392], [-0.996, 5.964, 22.943], [8.259, 10.096, 21.27], [1.209, 10.244, 15.572], [5.91, 8.117, 24.203], [0.347, 4.383, 23.42], [4.207, 8.14, 25.422], [9.426, 4.307, 25.008], [7.234, 5.096, 14.952], [3.843, 8.376, 20.673], [9.476, 4.245, 18.996], [-0.514, 11.062, 21.686], [6.288, 3.518, 15.535], [7.158, 2.135, 22.434], [-0.85, 6.199, 19.878], [8.503, 9.898, 24.824], [5.124, 4.655, 16.633], [8.892, 5.884, 15.806], [6.912, 10.113, 19.788], [6.535, 3.294, 20.71], [6.969, 8.875, 25.596], [7.256, 7.0, 23.058], [8.119, 5.927, 24.583], [4.636, 2.774, 23.596], [2.719, 3.379, 20.463], [1.659, 2.934, 23.947], [3.839, 6.214, 23.174], [3.618, 3.34, 18.512], [1.275, 5.84, 24.426], [1.924, 0.816, 25.188], [7.428, 9.831, 23.114], [5.331, 4.696, 23.441], [8.557, 7.925, 15.946], [2.199, 10.093, 22.904], [4.449, 3.588, 21.278], [9.202, 7.587, 25.069], [3.118, 9.754, 24.658], [2.845, 6.548, 21.351], [5.566, 8.494, 19.297], [3.576, 4.474, 25.504], [4.437, 0.835, 25.149], [6.964, 4.114, 24.487], [1.265, 9.792, 20.085], [1.151, 7.489, 21.695], [8.037, 6.302, 21.272], [9.221, 11.039, 19.497], [8.33, 2.619, 24.366], [3.038, 1.284, 16.845], [-0.849, 1.169, 24.976], [6.408, 5.014, 21.882], [0.062, 7.958, 19.765], [5.773, 0.934, 23.523], [7.298, 1.067, 18.297], [-0.256, 2.759, 16.909], [1.822, 8.167, 24.884], [0.632, 1.038, 23.455], [8.17, 10.273, 16.935], [0.238, 7.645, 23.677], [4.743, 9.588, 23.256], [-0.708, 2.731, 22.963], [9.095, 8.355, 21.239], [-0.22, 9.614, 23.792], [1.674, 1.604, 21.535], [5.678, 1.888, 19.444], [2.276, 2.659, 14.98], [3.211, 5.429, 19.785], [5.82, 1.909, 16.975], [1.204, 1.242, 16.302], [8.238, 8.753, 17.199], [1.432, 7.214, 18.503], [0.845, 4.805, 18.343], [8.001, 2.738, 18.919], [4.686, 7.004, 18.224], [3.041, 3.796, 12.874], [9.334, 8.515, 18.265], [0.428, 0.97, 20.009], [4.664, 10.258, 18.393], [4.285, 1.512, 18.17], [3.319, 2.687, 13.92], [1.36, 5.989, 17.52], [9.575, 2.847, 15.507], [5.798, 4.716, 19.212], [4.811, 0.856, 21.653], [8.075, 2.496, 15.616], [4.455, 5.247, 18.2], [2.762, 5.638, 17.049], [6.862, 8.325, 17.706], [8.353, 4.328, 20.712], [0.406, 6.309, 16.372], [-0.153, 1.719, 14.795], [-0.726, 4.221, 14.881], [4.775, 2.88, 14.326], [0.419, 2.767, 19.736]]}, "run_times": ["melt and quench of 2 cells with the learned potential PET-MAD, 64 runs (174 atoms): 2,265 to 5,448 s each on 4 vCPUs (AMD EPYC, Intel Xeon).", "r²SCAN relaxation, 127 runs (174 atoms): 117 to 1,138 s each on 16 vCPUs (AMD EPYC, Intel Xeon).", "HSE06 single point, 4 runs (174 atoms): 547 to 857 s each on 16 vCPUs (AMD EPYC)."]}